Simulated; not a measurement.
{"formula": "Ba2Ag3SnSb4", "space_group": "P-4m2", "property": "optical response and colour of a metal", "method": {"name": "r²SCAN+rVV10", "program": "dft", "known_error": "In our tests on 21 metals, its reflectance near 633 nm missed the measured one by 4 percentage points in the median, but by 19 to 28 in copper, TiN and AuAl₂, and in an earlier test by 38 in VN."}, "notes": ["The spectrum is that of independent particles, without local fields or spin–orbit coupling. The free electrons' damping isn't calculated, but taken as 0.1 eV. The transitions between bands are smeared by 0.1 eV, and their lifetimes, which would smooth peaks and dips, are left out.", "A reflectance is a flat surface's at normal incidence, and the colour is that of its mirror reflection in daylight. They and ε are means over polarisations. The film is free-standing and has that mean ε, and the sunlight is AM1.5G. The sphere is far smaller than the wavelength, and a value for a range is a mean over photon energy. The dip is the lowest clear local minimum from 390 to 750 nm, and its place is only rough.", "r²SCAN+rVV10 puts the filled d bands of Ag too high, so any transitions from them begin too low, in a true metal by some tenths of an eV.", "The lowest plasmon is taken as the first energy at which ε₁ rises through zero with an ε₂ under 2, or under 5 if that zero is sharp. The strongest peak of energy loss can lie far higher. Over 8 eV ε₁ often grazes zero, so the plasmon can be many eV wide, and another zero could have counted. Its energy hasn't been tested against measurement."], "values": {"unscreened_plasma_energy_of_free_electrons_eV": 4.36, "least_unscreened_plasma_energy_over_polarisations_eV": 0.75, "polarisation_of_plasmon_and_onset": "across c", "lowest_plasmon_eV": 11.02, "interband_onset_eV": null, "reflectance_percent": {"450 nm": 49, "550 nm": 48, "633 nm": 46, "650 nm": 45}, "permittivity_at_633_nm": {"ε1": 7.4, "ε2": 16}, "dip_in_reflectance": {"wavelength_nm": 690, "reflectance_percent": 44}, "interband_ε2": {"0.5 eV": 13, "0.75 eV": 8.1, "1 eV": 12, "1.25 eV": 10, "1.5 eV": 11, "2 eV": 16, "3 eV": 14, "5 eV": 6.1}, "colour_CIELAB": {"L*": 75, "a*": -1, "b*": -2, "C*": 2}, "sunlight_absorbed_by_an_opaque_piece_percent": 48, "daylight_through_a_10_nm_film_percent": 27, "width_of_hyperbolic_range_eV": 0.63, "absorption_of_a_small_sphere_in_water_um2_per_um3": {"400 to 700 nm": 15, "700 to 1350 nm": 7.0}, "mean_interband_ε2_from_800_to_2500_nm": 10}, "structure": {"cell": {"a": 5.101, "c": 10.922}, "sites": [["Ba", "2g", 0, 0.5, 0.2595], ["Ag", "1a", 0, 0, 0], ["Ag", "2g", 0, 0.5, 0.6177], ["Sn", "1b", 0.5, 0.5, 0], ["Sb", "1c", 0.5, 0.5, 0.5], ["Sb", "1d", 0, 0, 0.5], ["Sb", "2g", 0, 0.5, 0.8699]], "relaxed_in": "r²SCAN+rVV10", "starting_structure": "a calculated one from the Alexandria database"}, "ground_state": {"method": "r²SCAN+rVV10", "program": "dft", "energy_above_hull_meV_per_atom": 56, "magnetic_order": "none"}, "notes_on_the_results": {"notes": ["The free electrons' plasma energy is 4.36 eV (5.3 across c and 0.8 along c). The plasmon is given for light polarised across c, where the crystal conducts best. That polarisation's ε₁ first rises through zero at 1.58 eV, but with an ε₂ of 12 that is too damped to count as a plasmon. The lowest zero that is sharp, or has little loss, is the plasmon at 11.02 eV.", "Up to 8 eV, the mean ε₂ of the transitions between bands has a local peak of 18 at 2.5 eV. For light polarised across c, the ε₂ of the transitions between bands is already over 1 at 0.3 eV, the lowest energy that is looked at, so no onset is given. A clear window, in which it stays under 1 just above the plasmon, is looked for only where the plasmon lies under 5 eV.", "The absorption of a small sphere of it in water has no strong, clear peak between 0.5 and 5 eV, but rises to 89 μm² per μm³ by 5 eV. The sphere's plasmon needs ε₁ near −3.5 and a small ε₂.", "From 0.3 eV, the lowest energy that is looked at, to 0.93 eV the crystal is hyperbolic: ε₁ is negative for one polarisation and positive for another, and in both larger in size than ε₂. The loss matters least at 0.57 eV, where ε is −83 + 28i across c and 14 + 4.8i along c. Its upper end is set by the negative ε₁, and just beyond it ε is −19 + 19i across c."]}, "run_times": {"this_property": ["r²SCAN+rVV10 single point with independent-particle optics (10 atoms, 216 k-points, 165 bands, k·p interpolation between the k-points): 2.3 min on 4 vCPUs (AMD EPYC)."]}}